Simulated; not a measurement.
{"formula": "Ru(TeO3)2", "space_group": "P2_1/c", "property": "magnetic ordering temperature, exchange couplings and magnons", "method": {"name": "r²SCAN fit to collinear orders' energies, with a classical Monte Carlo", "program": "The DFT code and UppASD 6.0.2", "known_error": "On insulators in our tests, it came within a quarter of the measured ordering temperature for 8 of 17, and was mostly too high."}, "notes": ["The couplings are from the energies of collinear orders, with the relaxed crystal held. 18 runs were made, in cells of up to 36 atoms. The k-meshes have 30 to 60 points.", "The magnons are from linear spin-wave theory without anisotropy.", "The Curie–Weiss temperature is much rougher than an ordering temperature, and can have the wrong sign where couplings compete.", "A coupling's neighbours are the number of such pairs that an atom of its first site has, on average.", "With the same couplings, quantum spins S would have mean-field and Curie–Weiss temperatures (S + 1)/S times as large as these classical ones.", "The values leave out spin–orbit coupling.", "The remaining notes are on the crystal's structure and ground state.", "The magnetic orders were compared without spin–orbit coupling, which is strong on Ru, and can change which is lowest.", "r²SCAN can choose the wrong magnetic order, or give one to a crystal that really has none."], "caution": "Some of these results are doubtful; see the notes after them.", "structure": {"cell": {"a": 5.402, "b": 7.105, "c": 9.17, "beta": 123.76}, "sites": [["Ru", "2a", 0, 0, 0], ["Te", "4e", 0.3122, 0.1585, 0.7903], ["O", "4e", 0.1869, 0.0881, 0.2468], ["O", "4e", 0.2757, 0.7145, 0.5845], ["O", "4e", 0.3067, 0.1516, -0.0032]], "relaxed_in": "r²SCAN", "starting_structure": "a calculated one from the Open Quantum Materials Database"}, "values": {"neel_temperature_K": 24, "mean_field_temperature_K": 32, "curie_weiss_temperature_K": -26, "model_keeps_the_order": true, "magnon_bandwidth_meV": 8.7, "fastest_magnon_speed_km_per_s": 5.1, "slowest_magnon_speed_km_per_s": 2.7, "mean_spins_with_what_they_induce_μB": {"Ru": 2.0}, "chief_couplings": [{"pair": "Ru–Ru", "distance_Å": 5.4, "neighbours": 2, "spins": "opposed", "J_meV": -1.05}, {"pair": "Ru–Ru", "distance_Å": 5.8, "neighbours": 4, "spins": "parallel", "J_meV": 0.15}, {"pair": "Ru–Ru", "distance_Å": 5.94, "neighbours": 4, "spins": "opposed", "J_meV": -1.34}, {"pair": "Ru–Ru", "distance_Å": 7.11, "neighbours": 2, "spins": "parallel", "J_meV": 0.11}]}, "ground_state": {"method": "r²SCAN", "program": "dft", "energy_above_hull_meV_per_atom": 39, "magnetic_order": "antiferromagnetic"}, "notes_on_the_results": {"notes": ["They are fitted to E = −Σ J e·e over pairs of unit vectors, so a positive J favours parallel spins. There are 7 couplings, out to 9.2 Å, which take in those of longer bonds. Of the couplings, 3 are too small to tell from none, and taken as none. The fit has no separate term for one bond within that reach, at 8.93 Å, so its coupling is either missing or taken in by others. The fit misses the energies by 0.05 meV per spin, where those energies span 7.5 meV per spin.", "All of one atom's couplings add up to: Ru +8.28 meV. In such a sum each counts as positive where it favours this order. In the model, parallel spins lie 7.5 meV per spin above this order, with the structure held.", "In the model this order is stable against every small turn, so no spiral, canting or other order lies lower.", "The remaining notes are on the crystal's structure and ground state.", "Without a U, the gap in r²SCAN of a compound with moments on an open d shell can be several times too narrow."]}, "run_times": {"this_property": ["r²SCAN single point, 18 runs (spin-polarised): from 13 s (18 atoms, 60 k-points) to 31 s (36 atoms, 36 k-points) on 16 vCPUs (AMD EPYC), summing to 6.3 min.", "UppASD, classical Heisenberg Monte Carlo temperature scan with the model's ground state and spin waves (4 spins and 24 couplings per cell, supercells of some thousands of spins): 27 s on 16 vCPUs (AMD EPYC).", "Together these used 1.8 vCPU-hours."]}}